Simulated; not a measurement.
{"formula": "UO(P2O7)", "space_group": "C2/m", "property": "electric field gradients and quadrupole couplings", "method": {"name": "r²SCAN+rVV10", "program": "dft", "known_error": "In our tests on 74 crystals, 83 quadrupole couplings of various elements lay typically 10% from the measured ones, and within 25% four times in five, though small ones can be far off."}, "notes": ["The gradients are for atoms at rest. Vzz is the tensor's principal value of largest size. A coupling is the size of eQVzz/h, for the isotope's tabulated quadrupole moment Q (Stone, IAEA, INDC(NDS)-0833, 2021). A site's number counts its element's sites in the structure's order. The gradients are calculated with harder PAW data than usual, which can change the gradients at elements other than U by about a tenth.", "Spin–orbit coupling is left out, which can move the gradients at and beside U. In our tests it moved some heavy elements' by next to nothing, and Bi's in Bi₂Se₃ by over half.", "The remaining notes are on the crystal's structure and ground state.", "Where empty 5f levels set the gap, that in r²SCAN+rVV10 can be far narrower than a hybrid functional's, and we haven't tested it against measurement.", "With spin–orbit coupling a gap in r²SCAN+rVV10 is usually too narrow, so it needn't be nearer the real one than the gap without."], "caution": "Some of these results are doubtful; see the notes after them.", "structure": {"cell": {"a": 15.007, "b": 5.751, "c": 7.148, "beta": 102.56}, "sites": [["U", "4i", 0.1059, 0, 0.2846], ["P", "4i", 0.3386, 0, 0.9662], ["P", "4i", 0.3533, 0, 0.3912], ["O", "4i", -0.0154, 0, 0.23], ["O", "4i", 0.247, 0, 0.3573], ["O", "4i", 0.2385, 0, 0.9147], ["O", "4i", 0.3811, 0, 0.1944], ["O", "8j", 0.1131, 0.2874, 0.0995], ["O", "8j", 0.1101, 0.2805, 0.504]], "relaxed_in": "r²SCAN+rVV10", "starting_structure": "a guess, made by putting other elements into another crystal's structure, and relaxing or resizing it with learned potentials"}, "values": {"sites": {"U": {"Vzz_1e21_V_per_m2": -59.9, "asymmetry": 0.74, "Vzz_axis": "along b"}, "P1": {"Vzz_1e21_V_per_m2": -7.21, "asymmetry": 0.77}, "P2": {"Vzz_1e21_V_per_m2": 3.6, "asymmetry": 0.97}, "O1": {"Vzz_1e21_V_per_m2": 1.96, "asymmetry": 0.54, "isotope": "17O", "quadrupole_coupling_size_MHz": 1.21, "highest_NQR_line_MHz": 0.346}, "O2": {"Vzz_1e21_V_per_m2": 10.1, "asymmetry": 0.06, "isotope": "17O", "quadrupole_coupling_size_MHz": 6.26, "highest_NQR_line_MHz": 1.88}, "O3": {"Vzz_1e21_V_per_m2": 6.89, "asymmetry": 0.26, "isotope": "17O", "quadrupole_coupling_size_MHz": 4.26, "highest_NQR_line_MHz": 1.26}, "O4": {"Vzz_1e21_V_per_m2": 14.1, "asymmetry": 0.32, "isotope": "17O", "quadrupole_coupling_size_MHz": 8.7, "highest_NQR_line_MHz": 2.56}, "O5": {"Vzz_1e21_V_per_m2": 8.94, "asymmetry": 0.16, "isotope": "17O", "quadrupole_coupling_size_MHz": 5.53, "highest_NQR_line_MHz": 1.65}, "O6": {"Vzz_1e21_V_per_m2": 9.3, "asymmetry": 0.1, "isotope": "17O", "quadrupole_coupling_size_MHz": 5.76, "highest_NQR_line_MHz": 1.72}}}, "ground_state": {"method": "r²SCAN+rVV10", "program": "dft", "energy_above_hull_meV_per_atom": 9, "magnetic_order": "none"}, "notes_on_the_results": {"notes": ["Where the asymmetry is near 1, Vzz's sign and axis say little."]}, "run_times": {"this_property": ["r²SCAN+rVV10 single point with electric field gradients (22 atoms, 162 k-points, 800 eV cutoff): 74 s on 16 vCPUs (Intel Xeon)."]}}